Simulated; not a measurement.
{"series": "Fluorite oxides with 1 Sr on cation sites and 1 anion vacancy, in a cell of 32 formula units, as a (111) film at +2% strain", "what_changes": "the host", "about": "These values are gathered from the members' own records, and the series may have further members that aren't given here. A pair of members is compared in the methods that have both. The methods disagree on it if two put it in opposite orders, each by more than any stated margin, and it's otherwise too close to tell if one is within that margin. Signs are counted likewise. A percentage is null where the mean size is within the margin. Agreement between methods doesn't show that they're right.", "quantities": [{"quantity": "the monoclinic (P2₁/c) phase's energy over that of the polar phase in the film's named orientation, in meV per formula unit", "methods_and_checks": ["DFT, from structures that the learned potential PET-MAD proposed. Each semilocal functional has its own relaxations, and any other method is a single point on those of r²SCAN+rVV10. A film is a bulk cell, strained from its own composition's stress-free polar phase. This phase takes its lowest orientation on that plane in r²SCAN+rVV10, while the polar one that it's set against isn't turned. The other methods mostly keep that orientation, which needn't be their lowest. The nearest checks against measurements follow, for r²SCAN+rVV10. The tetragonal phase's energy over the monoclinic's at 0 K, against the heats of that change in hot HfO2 and ZrO2: 28% too high on 2 values (mark 30%); the change is 98% off. This missed our marks. Whether the dopants with which one lab found a high remanent polarisation (Y, La, Sr, Ba, Nd, Sm and Er) favour polar over monoclinic HfO2, at 6.25%, more than those with a low one (Al, Ga, In, Mg, Co and Ni): 42 of 42 pairs go the right way. This met our marks. The order within either group wasn't tested. Which way HfO2's phases move with more Y, Sr, Ba, Mg or Ce, against experiment: 5 of 6 go the right way. This met our marks. The wrong one is Mg's."], "members": [{"member": "Hf0.5Zr0.5O2", "r²SCAN+rVV10": -5.3, "r²SCAN": -8.8, "PBEsol": -12.1, "LDA": -7.1, "HSE06": -2.2}, {"member": "HfO2", "r²SCAN+rVV10": -7.1, "r²SCAN": -11.1, "PBEsol": -13.7, "LDA": -9.4, "HSE06": 3.6}, {"member": "ZrO2", "r²SCAN+rVV10": -6.1, "r²SCAN": -8.8, "PBEsol": -12.9, "LDA": -7.5, "HSE06": -8.9}], "agreement": {"margin": 2.0, "all methods": {"on_each_member's_sign": {"agree": 2, "disagree": 1}, "on_each_pair's_order": {"agree": 0, "disagree": 2, "too_close_to_tell": 1}}, "r²SCAN against r²SCAN+rVV10": {"on_each_member's_sign": {"agree": 3, "disagree": 0}, "on_each_pair's_order": {"agree": 0, "disagree": 0, "too_close_to_tell": 3}, "mean_difference": -3.4, "mean_absolute_difference_as_percent_of_the_mean_size": 55.1, "mean_absolute_difference_in_changes_between_members_as_percent_of_their_mean_size": null}, "PBEsol against r²SCAN+rVV10": {"on_each_member's_sign": {"agree": 3, "disagree": 0}, "on_each_pair's_order": {"agree": 0, "disagree": 0, "too_close_to_tell": 3}, "mean_difference": -6.73, "mean_absolute_difference_as_percent_of_the_mean_size": 109.2, "mean_absolute_difference_in_changes_between_members_as_percent_of_their_mean_size": null}, "LDA against r²SCAN+rVV10": {"on_each_member's_sign": {"agree": 3, "disagree": 0}, "on_each_pair's_order": {"agree": 0, "disagree": 0, "too_close_to_tell": 3}, "mean_difference": -1.83, "mean_absolute_difference_as_percent_of_the_mean_size": 29.7, "mean_absolute_difference_in_changes_between_members_as_percent_of_their_mean_size": null}, "HSE06 against r²SCAN+rVV10": {"on_each_member's_sign": {"agree": 2, "disagree": 1}, "on_each_pair's_order": {"agree": 0, "disagree": 0, "too_close_to_tell": 3}, "mean_difference": 3.67, "mean_absolute_difference_as_percent_of_the_mean_size": 89.7, "mean_absolute_difference_in_changes_between_members_as_percent_of_their_mean_size": null}}}, {"quantity": "the tetragonal (P4₂/nmc) phase's energy over that of the polar phase in the film's named orientation, in meV per formula unit", "methods_and_checks": ["DFT, from structures that the learned potential PET-MAD proposed. Each semilocal functional has its own relaxations, and any other method is a single point on those of r²SCAN+rVV10. A film is a bulk cell, strained from its own composition's stress-free polar phase. This phase takes its lowest orientation on that plane in r²SCAN+rVV10, while the polar one that it's set against isn't turned. The other methods mostly keep that orientation, which needn't be their lowest. The nearest checks against measurements follow, for r²SCAN+rVV10. The tetragonal phase's energy over the monoclinic's at 0 K, against the heats of that change in hot HfO2 and ZrO2: 28% too high on 2 values (mark 30%); the change is 98% off. This missed our marks. Whether the dopants with which one lab found a high remanent polarisation (Y, La, Sr, Ba, Nd, Sm and Er) favour polar over monoclinic HfO2, at 6.25%, more than those with a low one (Al, Ga, In, Mg, Co and Ni): 42 of 42 pairs go the right way. This met our marks. The order within either group wasn't tested. Which way HfO2's phases move with more Y, Sr, Ba, Mg or Ce, against experiment: 5 of 6 go the right way. This met our marks. The wrong one is Mg's."], "members": [{"member": "Hf0.5Zr0.5O2", "note": "Its own record lists a doubt. The cell that is listed as tetragonal is so only on average. It has distorted with the cell's own period, and only 52% of the Hf and Zr that could have eight bonds keep them. An undistorted tetragonal phase would lie higher. In r²SCAN, the tetragonal phase distorted past our own limits for counting it as that phase.", "r²SCAN+rVV10": 20.8, "PBEsol": 17.8, "LDA": 11.4, "HSE06": 20.5}, {"member": "HfO2", "note": "Its own record lists a doubt. The cell that is listed as tetragonal is so only on average. It has distorted with the cell's own period, and only 33% of the Hf and Zr that could have eight bonds keep them. An undistorted tetragonal phase would lie higher.", "r²SCAN+rVV10": 21.4, "r²SCAN": 19.5, "PBEsol": 15.9, "LDA": 13.9, "HSE06": 20.1}, {"member": "ZrO2", "note": "Its own record lists a doubt. The cell that is listed as tetragonal is so only on average. It has distorted with the cell's own period, and only 44% of the Hf and Zr that could have eight bonds keep them. An undistorted tetragonal phase would lie higher.", "r²SCAN+rVV10": 4.4, "r²SCAN": 6.5, "PBEsol": 1.2, "LDA": -7.4, "HSE06": 5.2}], "agreement": {"margin": 2.0, "all methods": {"on_each_member's_sign": {"agree": 2, "disagree": 1}, "on_each_pair's_order": {"agree": 2, "disagree": 0, "too_close_to_tell": 1}}, "PBEsol against r²SCAN+rVV10": {"on_each_member's_sign": {"agree": 2, "disagree": 0, "too_close_to_tell": 1}, "on_each_pair's_order": {"agree": 2, "disagree": 0, "too_close_to_tell": 1}, "mean_difference": -3.9, "mean_absolute_difference_as_percent_of_the_mean_size": 25.1, "mean_absolute_difference_in_changes_between_members_as_percent_of_their_mean_size": 14.7}, "LDA against r²SCAN+rVV10": {"on_each_member's_sign": {"agree": 2, "disagree": 1}, "on_each_pair's_order": {"agree": 2, "disagree": 0, "too_close_to_tell": 1}, "mean_difference": -9.57, "mean_absolute_difference_as_percent_of_the_mean_size": 61.6, "mean_absolute_difference_in_changes_between_members_as_percent_of_their_mean_size": 25.3}, "HSE06 against r²SCAN+rVV10": {"on_each_member's_sign": {"agree": 3, "disagree": 0}, "on_each_pair's_order": {"agree": 2, "disagree": 0, "too_close_to_tell": 1}, "mean_difference": -0.267, "mean_absolute_difference_as_percent_of_the_mean_size": 5.2, "mean_absolute_difference_in_changes_between_members_as_percent_of_their_mean_size": 12.4}, "r²SCAN against r²SCAN+rVV10": {"on_each_member's_sign": {"agree": 2, "disagree": 0}, "on_each_pair's_order": {"agree": 1, "disagree": 0}, "mean_difference": 0.1, "mean_absolute_difference_as_percent_of_the_mean_size": 15.5, "mean_absolute_difference_in_changes_between_members_as_percent_of_their_mean_size": 23.5}}}, {"quantity": "the best-oriented polar phase's energy over that of the polar phase in the film's named orientation, in meV per formula unit", "methods_and_checks": ["DFT, from structures that the learned potential PET-MAD proposed. Each semilocal functional has its own relaxations, and any other method is a single point on those of r²SCAN+rVV10. A film is a bulk cell, strained from its own composition's stress-free polar phase. This phase takes its lowest orientation on that plane in r²SCAN+rVV10, while the polar one that it's set against isn't turned. The other methods mostly keep that orientation, which needn't be their lowest. The nearest checks against measurements follow, for r²SCAN+rVV10. The tetragonal phase's energy over the monoclinic's at 0 K, against the heats of that change in hot HfO2 and ZrO2: 28% too high on 2 values (mark 30%); the change is 98% off. This missed our marks. Whether the dopants with which one lab found a high remanent polarisation (Y, La, Sr, Ba, Nd, Sm and Er) favour polar over monoclinic HfO2, at 6.25%, more than those with a low one (Al, Ga, In, Mg, Co and Ni): 42 of 42 pairs go the right way. This met our marks. The order within either group wasn't tested. Which way HfO2's phases move with more Y, Sr, Ba, Mg or Ce, against experiment: 5 of 6 go the right way. This met our marks. The wrong one is Mg's."], "members": [{"member": "Hf0.5Zr0.5O2", "r²SCAN+rVV10": 0.0, "r²SCAN": 0.0, "PBEsol": 0.0, "LDA": 0.0, "HSE06": 0.0}, {"member": "HfO2", "r²SCAN+rVV10": 0.0, "r²SCAN": 0.0, "PBEsol": 0.0, "LDA": 0.0, "HSE06": 0.0}, {"member": "ZrO2", "r²SCAN+rVV10": 0.0, "r²SCAN": 0.0, "PBEsol": 0.0, "LDA": 0.0, "HSE06": 0.0}], "agreement": {"margin": 2.0, "all methods": {"on_each_member's_sign": {"agree": 0, "disagree": 0, "too_close_to_tell": 3}, "on_each_pair's_order": {"agree": 0, "disagree": 0, "too_close_to_tell": 3}}, "r²SCAN against r²SCAN+rVV10": {"on_each_member's_sign": {"agree": 0, "disagree": 0, "too_close_to_tell": 3}, "on_each_pair's_order": {"agree": 0, "disagree": 0, "too_close_to_tell": 3}, "mean_difference": 0.0, "mean_absolute_difference_as_percent_of_the_mean_size": null, "mean_absolute_difference_in_changes_between_members_as_percent_of_their_mean_size": null}, "PBEsol against r²SCAN+rVV10": {"on_each_member's_sign": {"agree": 0, "disagree": 0, "too_close_to_tell": 3}, "on_each_pair's_order": {"agree": 0, "disagree": 0, "too_close_to_tell": 3}, "mean_difference": 0.0, "mean_absolute_difference_as_percent_of_the_mean_size": null, "mean_absolute_difference_in_changes_between_members_as_percent_of_their_mean_size": null}, "LDA against r²SCAN+rVV10": {"on_each_member's_sign": {"agree": 0, "disagree": 0, "too_close_to_tell": 3}, "on_each_pair's_order": {"agree": 0, "disagree": 0, "too_close_to_tell": 3}, "mean_difference": 0.0, "mean_absolute_difference_as_percent_of_the_mean_size": null, "mean_absolute_difference_in_changes_between_members_as_percent_of_their_mean_size": null}, "HSE06 against r²SCAN+rVV10": {"on_each_member's_sign": {"agree": 0, "disagree": 0, "too_close_to_tell": 3}, "on_each_pair's_order": {"agree": 0, "disagree": 0, "too_close_to_tell": 3}, "mean_difference": 0.0, "mean_absolute_difference_as_percent_of_the_mean_size": null, "mean_absolute_difference_in_changes_between_members_as_percent_of_their_mean_size": null}}}, {"quantity": "the polar phase's gap, in eV", "methods_and_checks": ["DFT, from structures that the learned potential PET-MAD proposed. Each semilocal functional has its own relaxations, and any other method is a single point on those of r²SCAN+rVV10. A film is a bulk cell, strained from its own composition's stress-free polar phase. The gap counts a defect's level. The nearest checks against measurements follow. The HSE06 gap, against a film of Hf0.5Zr0.5O2: 6% too high on 1 value (mark 10%). This met our marks."], "members": [{"member": "Hf0.5Zr0.5O2", "r²SCAN+rVV10": 4.03, "r²SCAN": 4.08, "PBEsol": 3.58, "LDA": 3.55, "HSE06": 5.14}, {"member": "HfO2", "r²SCAN+rVV10": 4.18, "r²SCAN": 4.23, "PBEsol": 3.7, "LDA": 3.66, "HSE06": 5.3}, {"member": "ZrO2", "r²SCAN+rVV10": 3.97, "r²SCAN": 4.01, "PBEsol": 3.52, "LDA": 3.49, "HSE06": 5.07}], "agreement": {"margin": 0.03, "all methods": {"on_each_member's_sign": {"agree": 3, "disagree": 0}, "on_each_pair's_order": {"agree": 3, "disagree": 0}}, "r²SCAN against r²SCAN+rVV10": {"on_each_member's_sign": {"agree": 3, "disagree": 0}, "on_each_pair's_order": {"agree": 3, "disagree": 0}, "mean_difference": 0.0467, "mean_absolute_difference_as_percent_of_the_mean_size": 1.1, "mean_absolute_difference_in_changes_between_members_as_percent_of_their_mean_size": 4.8}, "PBEsol against r²SCAN+rVV10": {"on_each_member's_sign": {"agree": 3, "disagree": 0}, "on_each_pair's_order": {"agree": 3, "disagree": 0}, "mean_difference": -0.46, "mean_absolute_difference_as_percent_of_the_mean_size": 11.3, "mean_absolute_difference_in_changes_between_members_as_percent_of_their_mean_size": 14.3}, "LDA against r²SCAN+rVV10": {"on_each_member's_sign": {"agree": 3, "disagree": 0}, "on_each_pair's_order": {"agree": 3, "disagree": 0}, "mean_difference": -0.493, "mean_absolute_difference_as_percent_of_the_mean_size": 12.2, "mean_absolute_difference_in_changes_between_members_as_percent_of_their_mean_size": 19.0}, "HSE06 against r²SCAN+rVV10": {"on_each_member's_sign": {"agree": 3, "disagree": 0}, "on_each_pair's_order": {"agree": 3, "disagree": 0}, "mean_difference": 1.11, "mean_absolute_difference_as_percent_of_the_mean_size": 27.3, "mean_absolute_difference_in_changes_between_members_as_percent_of_their_mean_size": 9.5}}}, {"quantity": "the barrier to uniform reversal by the tetragonal structure, in meV per formula unit", "methods_and_checks": ["DFT, from structures that the learned potential PET-MAD proposed. Each semilocal functional has its own relaxations, and any other method is a single point on those of r²SCAN+rVV10. A film is a bulk cell, strained from its own composition's stress-free polar phase. A barrier is its top over the starting state, so it leaves out the larger climb from any lower structure on the way. Barriers have no measured values. The nearest checks against measurements follow, for r²SCAN+rVV10. The steepest slope of a uniform reversal's energy against its polarisation, on the route where it's least, against the coercive fields along c of (111) HfO2 films with Ce, Y or Zr: 7.7 times as large on 5 values (mark 50%). This missed our marks. Films switch by nuclei and moving walls."], "members": [{"member": "Hf0.5Zr0.5O2", "note": "Its own record lists a doubt. In LDA, the reversed state of the route by the tetragonal structure distorted past our own limits for counting it as that phase, or changed its variant.", "r²SCAN+rVV10": 34.4, "r²SCAN": 34.5, "PBEsol": 32.6, "HSE06": 35.2}, {"member": "HfO2", "r²SCAN+rVV10": 51.3, "r²SCAN": 49.5, "PBEsol": 46.4, "LDA": 45.4, "HSE06": 51.2}, {"member": "ZrO2", "note": "No value, as the reversed state relaxed to a structure nearer to the tetragonal phase."}], "agreement": {"margin": 2.0, "all methods": {"on_each_member's_sign": {"agree": 2, "disagree": 0}, "on_each_pair's_order": {"agree": 1, "disagree": 0}}, "r²SCAN against r²SCAN+rVV10": {"on_each_member's_sign": {"agree": 2, "disagree": 0}, "on_each_pair's_order": {"agree": 1, "disagree": 0}, "mean_difference": -0.85, "mean_absolute_difference_as_percent_of_the_mean_size": 2.2, "mean_absolute_difference_in_changes_between_members_as_percent_of_their_mean_size": 11.2}, "PBEsol against r²SCAN+rVV10": {"on_each_member's_sign": {"agree": 2, "disagree": 0}, "on_each_pair's_order": {"agree": 1, "disagree": 0}, "mean_difference": -3.35, "mean_absolute_difference_as_percent_of_the_mean_size": 7.8, "mean_absolute_difference_in_changes_between_members_as_percent_of_their_mean_size": 18.3}, "HSE06 against r²SCAN+rVV10": {"on_each_member's_sign": {"agree": 2, "disagree": 0}, "on_each_pair's_order": {"agree": 1, "disagree": 0}, "mean_difference": 0.35, "mean_absolute_difference_as_percent_of_the_mean_size": 1.1, "mean_absolute_difference_in_changes_between_members_as_percent_of_their_mean_size": 5.3}}}, {"quantity": "the barrier to uniform reversal across the cation planes, in meV per formula unit", "methods_and_checks": ["DFT, from structures that the learned potential PET-MAD proposed. Each semilocal functional has its own relaxations, and any other method is a single point on those of r²SCAN+rVV10. A film is a bulk cell, strained from its own composition's stress-free polar phase. A barrier is its top over the starting state, so it leaves out the larger climb from any lower structure on the way. Barriers have no measured values. The nearest checks against measurements follow, for r²SCAN+rVV10. The steepest slope of a uniform reversal's energy against its polarisation, on the route where it's least, against the coercive fields along c of (111) HfO2 films with Ce, Y or Zr: 7.7 times as large on 5 values (mark 50%). This missed our marks. Films switch by nuclei and moving walls."], "members": [{"member": "Hf0.5Zr0.5O2", "r²SCAN+rVV10": 155.2, "r²SCAN": 164.6, "PBEsol": 153.4, "LDA": 155.4, "HSE06": 179.3}, {"member": "HfO2", "r²SCAN+rVV10": 168.2, "r²SCAN": 178.0, "PBEsol": 165.5, "LDA": 166.2, "HSE06": 192.6}, {"member": "ZrO2", "r²SCAN+rVV10": 139.5, "r²SCAN": 149.0, "PBEsol": 139.8, "LDA": 141.8, "HSE06": 166.3}], "agreement": {"margin": 2.0, "all methods": {"on_each_member's_sign": {"agree": 3, "disagree": 0}, "on_each_pair's_order": {"agree": 3, "disagree": 0}}, "r²SCAN against r²SCAN+rVV10": {"on_each_member's_sign": {"agree": 3, "disagree": 0}, "on_each_pair's_order": {"agree": 3, "disagree": 0}, "mean_difference": 9.57, "mean_absolute_difference_as_percent_of_the_mean_size": 6.2, "mean_absolute_difference_in_changes_between_members_as_percent_of_their_mean_size": 1.4}, "PBEsol against r²SCAN+rVV10": {"on_each_member's_sign": {"agree": 3, "disagree": 0}, "on_each_pair's_order": {"agree": 3, "disagree": 0}, "mean_difference": -1.4, "mean_absolute_difference_as_percent_of_the_mean_size": 1.0, "mean_absolute_difference_in_changes_between_members_as_percent_of_their_mean_size": 10.5}, "LDA against r²SCAN+rVV10": {"on_each_member's_sign": {"agree": 3, "disagree": 0}, "on_each_pair's_order": {"agree": 3, "disagree": 0}, "mean_difference": 0.167, "mean_absolute_difference_as_percent_of_the_mean_size": 1.0, "mean_absolute_difference_in_changes_between_members_as_percent_of_their_mean_size": 15.0}, "HSE06 against r²SCAN+rVV10": {"on_each_member's_sign": {"agree": 3, "disagree": 0}, "on_each_pair's_order": {"agree": 3, "disagree": 0}, "mean_difference": 25.1, "mean_absolute_difference_as_percent_of_the_mean_size": 16.3, "mean_absolute_difference_in_changes_between_members_as_percent_of_their_mean_size": 9.4}}}, {"quantity": "the barrier on the lowest free path found, in meV per formula unit", "methods_and_checks": ["DFT, from structures that the learned potential PET-MAD proposed. Each semilocal functional has its own relaxations, and any other method is a single point on those of r²SCAN+rVV10. A film is a bulk cell, strained from its own composition's stress-free polar phase. A barrier is its top over the starting state, so it leaves out the larger climb from any lower structure on the way. On a free path the rows of atoms needn't reverse in step, so its barrier depends on the cell's size. The main method is r²SCAN+rVV10. The other methods have only the saddle that is highest in the main one. Barriers have no measured values. The nearest checks against measurements follow, for r²SCAN+rVV10. The steepest slope of a uniform reversal's energy against its polarisation, on the route where it's least, against the coercive fields along c of (111) HfO2 films with Ce, Y or Zr: 7.7 times as large on 5 values (mark 50%). This missed our marks. Films switch by nuclei and moving walls."], "members": [{"member": "Hf0.5Zr0.5O2", "r²SCAN+rVV10": 22.8, "r²SCAN": 23.0, "PBEsol": 20.9, "LDA": 17.5, "HSE06": 23.6}, {"member": "HfO2", "note": "Its own record lists a doubt. In PET-MAD the free path passes through a structure 37 meV per formula unit below both polar states. The barrier that is given counts from the start, and the climb out of that structure is larger.", "r²SCAN+rVV10": 34.3, "r²SCAN": 32.1, "PBEsol": 27.2, "LDA": 30.9, "HSE06": 38.5}, {"member": "ZrO2", "note": "Not every route had a reversed state to search towards.", "r²SCAN+rVV10": 25.6, "r²SCAN": 23.6, "PBEsol": 24.3, "LDA": 23.8, "HSE06": 22.6}], "agreement": {"margin": 2.0, "all methods": {"on_each_member's_sign": {"agree": 3, "disagree": 0}, "on_each_pair's_order": {"agree": 2, "disagree": 0, "too_close_to_tell": 1}}, "r²SCAN against r²SCAN+rVV10": {"on_each_member's_sign": {"agree": 3, "disagree": 0}, "on_each_pair's_order": {"agree": 2, "disagree": 0, "too_close_to_tell": 1}, "mean_difference": -1.33, "mean_absolute_difference_as_percent_of_the_mean_size": 5.3, "mean_absolute_difference_in_changes_between_members_as_percent_of_their_mean_size": 20.9}, "PBEsol against r²SCAN+rVV10": {"on_each_member's_sign": {"agree": 3, "disagree": 0}, "on_each_pair's_order": {"agree": 3, "disagree": 0}, "mean_difference": -3.43, "mean_absolute_difference_as_percent_of_the_mean_size": 12.5, "mean_absolute_difference_in_changes_between_members_as_percent_of_their_mean_size": 50.4}, "LDA against r²SCAN+rVV10": {"on_each_member's_sign": {"agree": 3, "disagree": 0}, "on_each_pair's_order": {"agree": 3, "disagree": 0}, "mean_difference": -3.5, "mean_absolute_difference_as_percent_of_the_mean_size": 12.7, "mean_absolute_difference_in_changes_between_members_as_percent_of_their_mean_size": 30.4}, "HSE06 against r²SCAN+rVV10": {"on_each_member's_sign": {"agree": 3, "disagree": 0}, "on_each_pair's_order": {"agree": 2, "disagree": 0, "too_close_to_tell": 1}, "mean_difference": 0.667, "mean_absolute_difference_as_percent_of_the_mean_size": 9.7, "mean_absolute_difference_in_changes_between_members_as_percent_of_their_mean_size": 62.6}}}, {"quantity": "the polarisation that reverses by the tetragonal structure, in μC/cm²", "methods_and_checks": ["DFT, from structures that the learned potential PET-MAD proposed. Each semilocal functional has its own relaxations, and any other method is a single point on those of r²SCAN+rVV10. A film is a bulk cell, strained from its own composition's stress-free polar phase. The nearest checks against measurements follow, for r²SCAN+rVV10. The polarisation by the tetragonal route, against spontaneous ones inferred from Y-doped HfO2 films: 12% off on 3 values (mark 20%). This met our marks. That polarisation, against √3 times the remanent one of (111) HfO2 films with Ce, Y or Zr: 2.1 times as large on 5 values (mark 20%); the changes are 46% off; 2 of 2 go the right way. This missed our marks. A remanent value counts only the part of a film that is polar and switches."], "members": [{"member": "Hf0.5Zr0.5O2", "note": "Its own record lists a doubt. In LDA, the reversed state of the route by the tetragonal structure distorted past our own limits for counting it as that phase, or changed its variant.", "r²SCAN+rVV10": 41.9, "r²SCAN": 40.1, "PBEsol": 43.2}, {"member": "HfO2", "r²SCAN+rVV10": 44.0, "r²SCAN": 41.8, "PBEsol": 44.5, "LDA": 47.2}, {"member": "ZrO2", "note": "No value, as the reversed state relaxed to a structure nearer to the tetragonal phase."}], "agreement": {"margin": 0.3, "all methods": {"on_each_member's_sign": {"agree": 2, "disagree": 0}, "on_each_pair's_order": {"agree": 1, "disagree": 0}}, "r²SCAN against r²SCAN+rVV10": {"on_each_member's_sign": {"agree": 2, "disagree": 0}, "on_each_pair's_order": {"agree": 1, "disagree": 0}, "mean_difference": -2.0, "mean_absolute_difference_as_percent_of_the_mean_size": 4.7, "mean_absolute_difference_in_changes_between_members_as_percent_of_their_mean_size": 19.0}, "PBEsol against r²SCAN+rVV10": {"on_each_member's_sign": {"agree": 2, "disagree": 0}, "on_each_pair's_order": {"agree": 1, "disagree": 0}, "mean_difference": 0.9, "mean_absolute_difference_as_percent_of_the_mean_size": 2.1, "mean_absolute_difference_in_changes_between_members_as_percent_of_their_mean_size": 38.1}}}, {"quantity": "the polarisation that reverses across the cation planes, in μC/cm²", "methods_and_checks": ["DFT, from structures that the learned potential PET-MAD proposed. Each semilocal functional has its own relaxations, and any other method is a single point on those of r²SCAN+rVV10. A film is a bulk cell, strained from its own composition's stress-free polar phase. The nearest checks against measurements follow, for r²SCAN+rVV10. The polarisation by the tetragonal route, against spontaneous ones inferred from Y-doped HfO2 films: 12% off on 3 values (mark 20%). This met our marks. That polarisation, against √3 times the remanent one of (111) HfO2 films with Ce, Y or Zr: 2.1 times as large on 5 values (mark 20%); the changes are 46% off; 2 of 2 go the right way. This missed our marks. A remanent value counts only the part of a film that is polar and switches."], "members": [{"member": "Hf0.5Zr0.5O2", "r²SCAN+rVV10": 68.9, "r²SCAN": 70.6, "PBEsol": 68.7, "LDA": 68.1}, {"member": "HfO2", "r²SCAN+rVV10": 69.6, "r²SCAN": 71.4, "PBEsol": 69.4, "LDA": 68.5}, {"member": "ZrO2", "r²SCAN+rVV10": 68.7, "r²SCAN": 70.7, "PBEsol": 68.6, "LDA": 68.2}], "agreement": {"margin": 0.3, "all methods": {"on_each_member's_sign": {"agree": 3, "disagree": 0}, "on_each_pair's_order": {"agree": 1, "disagree": 0, "too_close_to_tell": 2}}, "r²SCAN against r²SCAN+rVV10": {"on_each_member's_sign": {"agree": 3, "disagree": 0}, "on_each_pair's_order": {"agree": 2, "disagree": 0, "too_close_to_tell": 1}, "mean_difference": 1.83, "mean_absolute_difference_as_percent_of_the_mean_size": 2.7, "mean_absolute_difference_in_changes_between_members_as_percent_of_their_mean_size": 33.3}, "PBEsol against r²SCAN+rVV10": {"on_each_member's_sign": {"agree": 3, "disagree": 0}, "on_each_pair's_order": {"agree": 2, "disagree": 0, "too_close_to_tell": 1}, "mean_difference": -0.167, "mean_absolute_difference_as_percent_of_the_mean_size": 0.2, "mean_absolute_difference_in_changes_between_members_as_percent_of_their_mean_size": 11.1}, "LDA against r²SCAN+rVV10": {"on_each_member's_sign": {"agree": 3, "disagree": 0}, "on_each_pair's_order": {"agree": 1, "disagree": 0, "too_close_to_tell": 2}, "mean_difference": -0.8, "mean_absolute_difference_as_percent_of_the_mean_size": 1.2, "mean_absolute_difference_in_changes_between_members_as_percent_of_their_mean_size": 66.7}}}]}